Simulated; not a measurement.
{"formula": "Sc5IrAl4", "space_group": "P4/mmm", "property": "electric field gradients and quadrupole couplings", "method": {"name": "r²SCAN", "program": "dft", "known_error": "These runs use's own PAW data, which differ from the ground state's."}, "notes": ["The gradients are for atoms at rest. Vzz is the tensor's principal value of largest size. A coupling is the size of eQVzz/h, for the isotope's tabulated quadrupole moment Q (Stone, IAEA, INDC(NDS)-0833, 2021). A site's number counts its element's sites in the structure's order.", "Spin–orbit coupling is left out, which can move the gradients at and beside Ir. In our tests it moved some heavy elements' by next to nothing, and Bi's in Bi₂Se₃ by over half."], "caution": "Some of these results are doubtful; see the notes after them.", "structure": {"cell": {"a": 3.343, "c": 16.659}, "sites": [["Sc", "1a", 0, 0, 0], ["Sc", "2g", 0, 0, 0.2056], ["Sc", "2g", 0, 0, 0.4097], ["Ir", "1d", 0.5, 0.5, 0.5], ["Al", "2h", 0.5, 0.5, 0.1028], ["Al", "2h", 0.5, 0.5, 0.3078]], "relaxed_in": "r²SCAN", "starting_structure": "a calculated one from the Alexandria database"}, "values": {"sites": {"Sc1": {"Vzz_1e21_V_per_m2": 0.12, "asymmetry": 0.0, "isotope": "45Sc", "quadrupole_coupling_size_MHz": 0.622, "highest_NQR_line_MHz": 0.133}, "Sc2": {"Vzz_1e21_V_per_m2": 0.04}, "Sc3": {"Vzz_1e21_V_per_m2": 0.97, "asymmetry": 0.0, "isotope": "45Sc", "quadrupole_coupling_size_MHz": 5.16, "highest_NQR_line_MHz": 1.11}, "Ir": {"Vzz_1e21_V_per_m2": -12.3, "asymmetry": 0.0, "Vzz_axis": "along c", "isotope": "191Ir", "quadrupole_coupling_size_MHz": 243, "highest_NQR_line_MHz": 122}, "Al1": {"Vzz_1e21_V_per_m2": -0.11, "asymmetry": 0.0, "isotope": "27Al", "quadrupole_coupling_size_MHz": 0.394, "highest_NQR_line_MHz": 0.118}, "Al2": {"Vzz_1e21_V_per_m2": 0.18, "asymmetry": 0.0, "isotope": "27Al", "quadrupole_coupling_size_MHz": 0.639, "highest_NQR_line_MHz": 0.192}}}, "ground_state": {"method": "r²SCAN", "program": "dft", "energy_above_hull_meV_per_atom": 42, "magnetic_order": "none"}, "notes_on_the_results": {"notes": ["By Löwdin's projections in the DFT code, Ir's d orbitals hold 8.09 electrons, and dxy + dx²−y² − (dxz + dyz)/2 − dz² is +0.05, with z along the axis of Vzz. These counts move charge from anions to cations, so they compare only between sites with like neighbours, and to about 0.03 electron. A positive imbalance makes Vzz more positive, but uneven p orbitals, which aren't counted, often outweigh it.", "The gradient at Ir is less sure than the known error says.", "At Sc1, Sc2, Sc3, Al1 and Al2, a coarser mesh of k-points may change the gradient by up to a quarter, or by 0.04 × 10²¹ V/m² where it is small.", "At Sc2 the asymmetry comes out as 0.00, and 45Sc's coupling and highest NQR line as 0.197 and 0.042 MHz. Only Vzz is given as a value, and it shows only that the gradient is near zero, since in a metal so small a one may be mostly the k-mesh's noise."]}, "run_times": {"this_property": ["r²SCAN single point with electric field gradients (10 atoms, 2,166 k-points): 1.8 min on 4 vCPUs (Intel Xeon).", "r²SCAN single point with electric field gradients on a coarser k-mesh as a check (10 atoms, 1,024 k-points): 30 s on 4 vCPUs (Intel Xeon).", "r²SCAN single point (10 atoms, 484 k-points): 18 s on 4 vCPUs (AMD EPYC).", "Together these used 10 vCPU-minutes."]}}